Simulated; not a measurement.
{"formula": "CsZnF3", "space_group": "P6_3/mmc", "property": "effective masses", "method": {"name": "r²SCAN without spin–orbit coupling or phonons, as the bare bands' conductivity masses, averaged over each edge's carriers at 300 K", "program": "The DFT code and BoltzTraP2 26.3.1", "known_error": "We have no test on bands as narrow as its holes', whose masses depend strongly on the functional, and whose real carriers often hop as small polarons, while in our tests the electrons' masses of 12 semiconductors were 8% off HSE06's."}, "notes": ["A carrier's mass is the harmonic mean over directions.", "The distance to the next band is the least at one k-point, among the states within 0.1 eV of the edge.", "The remaining notes are on the crystal's structure and ground state.", "The gap of a halide in r²SCAN is typically 25 to 35% too narrow, by our tests."], "caution": "The crystal's structure or ground state is in some doubt; see the notes after the results.", "values": {"electron_mass_mₑ": 0.51, "electron_masses_by_direction_mₑ": {"in the ab plane": 0.55, "along c": 0.45}, "electron_density_of_states_mass_mₑ": 0.51, "effective_density_of_conduction_states_at_300_K_per_cm3": 9.1e+18, "conduction_bottom_at": "Γ", "distance_to_the_next_conduction_band_eV": 2.69, "hole_mass_mₑ": 8.3, "hole_masses_by_direction_mₑ": {"in the ab plane": 14, "along c": 4.6}, "hole_density_of_states_mass_mₑ": 14, "effective_density_of_valence_states_at_300_K_per_cm3": 1.3e+21, "valence_top_at": "Γ", "distance_to_the_next_valence_band_eV": 0.0}, "structure": {"cell": {"a": 6.266, "c": 5.276}, "sites": [["Cs", "2c", "1/3", "2/3", 0.25], ["Zn", "2a", 0, 0, 0], ["F", "6h", 0.8568, 0.7136, 0.25]], "relaxed_in": "r²SCAN", "starting_structure": "a calculated one, made by putting other elements into a structure from the Materials Project or the Crystallography Open Database and relaxing it with the learned potential PET-OMat"}, "ground_state": {"method": "r²SCAN", "program": "dft", "energy_above_hull_meV_per_atom": 18, "magnetic_order": "none"}, "notes_on_the_results": {"notes": ["Two bands meet at the valence top, to within 5 meV.", "The remaining notes are on the crystal's structure and ground state.", "The crystal lies 18 meV per atom above another structure of this formula, one from our own calculations in space group R-3m."]}, "run_times": {"this_property": ["r²SCAN single point with band energies, 3 runs (10 atoms, 80 k-points): from 11 s (bands at 40 k-points) to 14 s (bands at 75 k-points) on 4 vCPUs (Intel Xeon), summing to 37 s.", "r²SCAN single point with band energies, 2 runs (10 atoms, 80 k-points, bands at 320 k-points): 8 to 16 s each on 16 vCPUs (Intel Xeon).", "BoltzTraP2, band interpolation and Boltzmann transport (10 atoms, 5 bands, 125 irreducible k-points): 5 s on 4 vCPUs (AMD EPYC).", "Together these used 9.2 vCPU-minutes."]}}